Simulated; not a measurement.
{"material": "amorphous Si₇₅La₁₁Ba₈K₆ oxide", "nominal_atomic_percent": {"Ba": 2.88, "K": 2.16, "La": 3.96, "O": 63.96, "Si": 27.03}, "how_its_cells_were_made": "The learned potential PET-MAD-S 1.6 cooled 6 melts of about 100 atoms (starting temperature 3900 to 4500 K) at 85 to 99 K/ps, with its pressure corrected to DFT's, to 45% of their starting temperature, and then to 300 K in a few ps. VASP, in r²SCAN+rVV10 without spin, then relaxed each glass's atoms and volume at 0 K. Springs kept the hot anions from pairing. So fast a quench leaves more disorder than a real glass has, and the composition may really crystallise or unmix.", "cell": "Number 1 of 6. One cell's values scatter about the glass's.", "atoms_in_the_cell": {"Ba": 3, "K": 2, "La": 4, "O": 64, "Si": 27}, "structure": {"method": "A learned potential's quench, last relaxed in r²SCAN+rVV10 by our DFT code.", "cubic_cell_side_angstrom": 11.458, "positions_angstrom": {"Ba": [[1.32, 11.13, 10.3], [0.86, 8.71, 5.88], [7.08, 2.34, 1.03]], "K": [[10.59, 1.4, 4.27], [3.8, 2.33, 6.62]], "La": [[3.14, 1.96, 2.73], [9.63, 5.64, 6.06], [0.59, 7.38, 9.86], [2.8, 4.09, 10.89]], "O": [[10.43, 2.02, 1.59], [8.26, 9.73, 6.16], [6.55, 9.97, 8.06], [5.56, 5.23, 7.38], [10.91, 3.9, 5.22], [7.24, 9.43, 1.2], [4.73, 2.03, 11.36], [11.44, 3.58, 10.99], [2.94, 4.37, 1.95], [10.18, 7.72, 4.83], [7.87, 4.46, 7.86], [2.12, 8.47, 8.15], [10.54, 0.41, 10.98], [4.0, 0.04, 3.71], [3.27, 8.03, 4.03], [5.33, 0.88, 8.86], [4.67, 7.51, 8.4], [9.27, 11.11, 8.16], [8.59, 0.86, 5.92], [6.69, 2.59, 6.78], [6.89, 4.68, 2.9], [7.61, 4.99, 5.47], [1.53, 6.66, 2.48], [10.76, 10.76, 5.92], [10.97, 4.01, 8.42], [7.03, 6.45, 1.12], [1.75, 5.18, 9.11], [6.96, 5.42, 10.17], [5.46, 9.42, 4.6], [8.83, 8.55, 8.39], [6.58, 2.92, 9.78], [6.93, 7.52, 7.02], [8.67, 9.91, 10.52], [8.95, 3.68, 10.17], [5.73, 7.06, 3.38], [6.07, 10.52, 10.56], [5.98, 0.44, 5.44], [10.38, 5.91, 10.19], [1.69, 4.96, 4.28], [4.69, 7.18, 5.83], [0.37, 4.22, 2.05], [1.37, 9.2, 2.85], [10.41, 8.32, 2.19], [3.53, 8.1, 1.49], [0.22, 6.26, 7.25], [4.78, 6.37, 11.26], [1.67, 2.38, 4.54], [2.22, 6.35, 11.37], [11.15, 10.91, 1.95], [1.57, 2.1, 0.83], [3.37, 8.5, 10.43], [7.37, 2.43, 4.25], [6.75, 8.01, 10.51], [5.27, 2.73, 2.82], [8.38, 6.89, 3.25], [5.4, 3.97, 5.21], [1.6, 3.95, 6.72], [3.92, 3.08, 9.13], [0.72, 9.05, 0.3], [8.6, 9.56, 3.45], [6.56, 11.22, 2.99], [8.68, 0.14, 1.61], [4.07, 10.15, 8.69], [11.1, 9.51, 9.25]], "Si": [[0.14, 9.34, 1.75], [6.99, 6.29, 2.72], [9.31, 10.96, 6.51], [4.85, 7.93, 4.43], [6.18, 3.55, 3.87], [7.8, 10.41, 2.35], [7.6, 8.93, 7.39], [10.43, 4.34, 9.93], [5.09, 2.22, 9.79], [1.68, 5.05, 2.66], [9.42, 8.13, 3.48], [7.58, 4.14, 9.4], [10.22, 0.45, 1.05], [2.43, 7.98, 2.67], [0.2, 2.96, 1.02], [3.55, 8.6, 8.81], [5.43, 11.0, 4.18], [5.54, 10.76, 9.03], [3.47, 7.31, 0.07], [1.05, 3.75, 5.17], [9.55, 9.84, 9.15], [6.63, 4.26, 6.53], [7.16, 1.55, 5.63], [7.21, 9.46, 11.04], [6.4, 6.56, 11.12], [5.47, 6.81, 7.18], [0.83, 4.87, 7.84]]}}, "density": {"method": "The volume that VASP's r²SCAN+rVV10 gave after the learned potential's quench.", "known_error": "It was 4% from the measured density (root mean square) in 45 oxide glasses and dense films.", "g_per_cm3": 3.12}, "thermal_conductivity": {"method": "Calculated by the harmonic theory of Allen and Feldman, in r²SCAN+rVV10 without spin, by our plane-wave PAW DFT code. That relaxed the cell's atoms again at its volume, to 0.003 eV/Å, and found its force constants by perturbation theory, at 500 eV and Γ. They were interpolated to 4×4×4 wavevectors, with the long-ranged forces of the Born charges. A mode's diffusivity sums its couplings to the others by the heat flux, and we gave that sum's delta function a Gaussian's standard deviation of 1.4 meV, which is four spacings of the lower half of the modes. The modes have Bose–Einstein statistics, and the structure is frozen at every temperature. Anharmonicity, the long free paths of sound waves, any electrons' heat and a film's interfaces are left out.", "known_error": "It usually reads low, and it failed its check on films. For about 55 bulk oxide glasses at room temperature, it gave a median 0.8 of the measured value, and 0.65 to 1.1 for eight in ten. About a quarter of those were measured as diffusivities, which we multiplied by our own heat capacities. For 19 oxide and nitride films the median was 0.8 too, but that range was 0.5 to 1.6, and it predicted the changes between one laboratory's films no better than assuming none. In–Zn and In–Ga–Zn oxides read 0.45 to 0.75, and no oxide of Hf or Zr could be checked. Other temperatures are nearly unchecked, and the cold values can be much lower still, as Si₃N₄'s was at 100 K.", "at_300_k_w_per_m_k": 0.692, "along_x_y_and_z_at_300_k_w_per_m_k": [0.591, 0.742, 0.742], "by_temperature_w_per_m_k": {"100 K": 0.364, "150 K": 0.488, "200 K": 0.576, "250 K": 0.642, "300 K": 0.692, "400 K": 0.762, "500 K": 0.807, "600 K": 0.836}}, "dielectric_response": {"method": "Perturbation theory in r²SCAN+rVV10 by our DFT code, on a shifted 2×2×2 mesh, with the ions' part from the harmonic modes at Γ. One soft mode can dominate that part in a cell.", "known_error": "These weren't themselves checked against measurements. In 356 oxide cells both constants were a median 2% above those of a method in VASP, whose static constant erred by about 25% against measured oxides. That one was 1.6 to 1.8 times too high for five of nine films with much La or Zr, and only 0.4 to 0.6 of the four highest measured constants, those of Nb₂O₅, SrTa₂O₆, LaLuO₃ and a bismuth borate.", "electronic_dielectric_constant": 2.49, "static_dielectric_constant": 7.42, "mean_born_charges_e": {"Ba": 2.59, "K": 1.2, "La": 3.75, "O": -1.74, "Si": 3.2}}, "run_times": ["r²SCAN+rVV10 relaxation, perturbation theory with a field and Allen–Feldman sums in our DFT code (100 atoms): 490 s on 16 vCPUs (AMD EPYC)."]}